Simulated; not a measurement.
{"formula": "C14H12F12I2N2", "space_group": "P-1", "property": "refractive index and optical absorption", "method": {"name": "r²SCAN+rVV10 by independent particles, moved to HSE06's gap, without excitons, local fields, phonons or spin–orbit coupling", "program": "dft", "known_error": "In our tests on three crystals of molecules or rare-gas atoms the refractive index was 6 to 9% too high, partly because their relaxed cells are denser than the measured ones."}, "notes": ["Local fields, which are strong in a molecule or a molecular ion, would lower the index most along its bonds, and can halve the birefringence. If p, d or f levels of I form a band edge, spin–orbit coupling mixes them, which can brighten a weak or forbidden transition, though not one that parity forbids, and can shrink the spread between polarisations.", "The onsets rest on HSE06's gap, which is too narrow in such crystals, and leave out excitons, which lower a real edge and so take back much of that error, or reverse it. In our two tests, that gap lay 0.3 and 0.4 eV above the measured edge of absorption.", "Coordinates of k are in the reciprocal axes of the conventional cell.", "The remaining notes are on the crystal's structure and ground state.", "In a crystal of molecules, the gap in r²SCAN+rVV10 was typically 35 to 45% narrower than by G₀W₀ in our tests.", "With spin–orbit coupling a gap in r²SCAN+rVV10 is usually too narrow, so it needn't be nearer the real one than the gap without."], "caution": "Some of these results are doubtful; see the notes after them.", "structure": {"cell": {"a": 5.076, "b": 9.564, "c": 10.33, "alpha": 78.3, "beta": 78.11, "gamma": 83.32}, "sites": [["C", "2i", 0.0034, 0.092, 0.2793], ["C", "2i", 0.0664, 0.9776, 0.9334], ["C", "2i", 0.1404, 0.0479, 0.1452], ["C", "2i", 0.198, 0.1236, 0.3519], ["C", "2i", 0.2526, 0.6151, 0.2856], ["C", "2i", 0.3853, 0.5142, 0.0604], ["C", "2i", 0.4806, 0.5796, 0.1685], ["H", "2i", 0.1172, 0.9924, 0.656], ["H", "2i", 0.1363, 0.8127, 0.737], ["H", "2i", 0.1957, 0.0602, 0.8722], ["H", "2i", 0.1992, 0.8798, 0.9526], ["H", "2i", 0.2676, 0.1315, 0.0859], ["H", "2i", 0.2739, 0.951, 0.165], ["N", "2i", 0.3591, 0.1495, 0.4059], ["I", "2i", 0.4093, 0.7165, 0.4207], ["F", "2i", 0.0617, 0.7054, 0.2322], ["F", "2i", 0.1394, 0.4946, 0.3515], ["F", "2i", 0.1912, 0.6047, 0.0104], ["F", "2i", 0.2807, 0.3893, 0.1221], ["F", "2i", 0.332, 0.5136, 0.7793], ["F", "2i", 0.4064, 0.2975, 0.8939]], "relaxed_in": "r²SCAN+rVV10", "starting_structure": "a measured one from the Crystallography Open Database"}, "values": {"refractive_index_at_long_wavelengths": 1.62, "electronic_permittivity": 2.63, "refractive_index_at_589_nm": 1.64, "refractive_index_at_589_nm_by_polarisation": {"at 46° from a": 1.56, "at 34° from b": 1.58, "at 36° from c": 1.79}, "birefringence_at_long_wavelengths": 0.211, "birefringence_at_589_nm": 0.23, "abbe_number": 44, "onset_of_direct_absorption_at_1_per_μm_eV": 5.15, "onset_above_band_gap_eV": 0.03, "onset_of_direct_absorption_at_10_per_μm_eV": 6.39, "direct_absorption_at_589_nm_per_μm": 0, "efficiency_of_an_ideal_solar_cell_0.5_μm_thick_by_direct_absorption_percent": 0.0}, "ground_state": {"method": "r²SCAN+rVV10", "program": "dft", "energy_above_hull_meV_per_atom": 325, "magnetic_order": "none"}, "notes_on_the_results": {"notes": ["Every transition is moved up by 0.90 eV, which makes the least direct gap 5.12 eV, as in HSE06. That is also its band gap.", "The transition across r²SCAN+rVV10's least direct gap, at the zone-boundary point k = (0.5, 0.5, 0.5), is weak: its Kane energy 2|p|²/m is 0.07 eV, as a mean over polarisations. The first transition at that point whose mean Kane energy is 1 eV or more lies 1.33 eV higher.", "Some polarisation reaches 1 per μm at 5.12 eV, and each has done so by 5.95 eV. But they don't all reach it at once until 6.74 eV.", "Up to 12 eV, the mean ε₂, smoothed by 0.1 eV, has 5 peaks, of which the lowest in energy and the most prominent are 0.21 at 5.6 eV, 3.7 at 6.5 eV, 3.2 at 7.3 eV and 2.8 at 8.9 eV.", "Spin–orbit coupling, which is left out, narrows the least direct gap by 0.13 eV, and may move the onsets by as much.", "The remaining notes are on the crystal's structure and ground state.", "Its volume ends 6% smaller than in the measured structure from which it began. The calculation leaves out thermal and zero-point expansion."]}, "run_times": {"this_property": ["HSE06 single point with band energies (42 atoms, 12 k-points, bands at 4 k-points): 30 s on 16 vCPUs (Intel Xeon).", "r²SCAN+rVV10 single point with independent-particle optics (42 atoms, 48 k-points, 12-point k-mesh for the optics, 208 bands, k·p interpolation between the k-points): 50 s on 16 vCPUs (Intel Xeon).", "r²SCAN+rVV10 single point with independent-particle optics (42 atoms, 48 k-points, 1 k-point for the optics, 67 empty bands): 30 s on 16 vCPUs (Intel Xeon).", "Together these used 29 vCPU-minutes."]}}